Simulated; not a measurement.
{"property": "formation energy and charge levels of a defect in a 2D semiconductor or insulator", "host": "monolayer PtSe₂ (1T)", "formula": "PtSe2", "defect": "an adatom of Mn", "symbol": "Mn_ad", "series": ["Adatoms on monolayer PtSe₂, with what is put in changing", "Monolayers with Mn as an adatom, with the host changing"], "method": "Plane-wave PAW DFT in our DFT code, on a free-standing monolayer that repeats only in its plane, with no symmetry and no vibrations. r²SCAN+rVV10 made 131 rough relaxations in a cell of 36 sites at one k-point, from different sites, remade bonds, random moves and net spins, and from the lowest neutral shapes among 120 relaxations in a learned potential. The search had no starts from the learned potential PET-MAD. In 3,051 other cases its starts gave a neutral form over 0.1 eV (4% of a typical gap) below the other first starts' in 1.0%, and such a form of another defect in 2.4%. That test covered only neutral states. r²SCAN+rVV10 relaxed the lowest few at each charge in the main cell of 75 sites at Γ, and HSE06, which has no dispersion here, relaxed the lowest few of those, and each charge's shape at the next. r²SCAN+rVV10 also tried HSE06's lowest. rev-vdW-DF2 relaxed only r²SCAN+rVV10's lowest, or failing that HSE06's. Each of these three functionals has its own lattice, which is held. Forces were brought under 0.025 eV/Å. The charges from −2 to +2 were tried. The screened hybrid is a single point on HSE06's structure. It is r²SCAN with a share of exact exchange that follows the sheet's calculated screening, from 6% at short range to 100% at long range. Spin–orbit coupling is only in the values that name it, which are single points with any moment along the normal. Each listed charge's lowest state in the main cell was tested by our DFT code's search for lower electronic states. A charged cell is corrected to a lone defect by our own form of the dielectric-slab correction (after Komsa and others, Phys. Rev. X 4, 031044), with r²SCAN+rVV10's static polarisabilities and the far atoms' potentials.", "lab_check_and_known_error": "This kind missed its lab check for levels, sites and ionisation energies, and passed it for the type of doping. The levels were measured by tunnelling in Mo and W dichalcogenides on substrates, while these sheets are free, and are themselves uncertain by 0.1 to 0.35 eV. With spin–orbit shifts added, HSE06's one-electron levels missed 21 measured depths by 0.30 eV on average (14% of the gap, against a mark of 10%), mostly by being shallower, and ordered 87% of clearly different pairs rightly. Its charge transition levels missed 12 by 0.29 eV (15%), the screened hybrid's by 0.27 (14%), and both ordered only 55% rightly. HSE06 had the measured type of doping in 24 of 26 cases, and the site, shape or spin in 10 of 14, some of them measured on thicker crystals, and two hosts' ionisation energies missed by 3% on average. Before doubtful measurements were set aside those were 25 of 29, 10 of 15 and, for three hosts, 6%. No formation energy was checked against a measurement. In r²SCAN+rVV10, and mostly in Mo and W dichalcogenides, a cell about twice as large moved formation energies and levels by 0.02 eV on average (under 1% of the mean energy or gap), though a shallow carrier's can move by 0.2. In that functional VASP repeated 49 formation energies to 0.02 eV on average (0.7% of their mean size), and 99 levels to under 0.01 eV (0.3% of the gap). In 59 cases from across this kind, a search with three times the starts found an HSE06 state that was over 0.1 eV lower (4% of a typical gap) at 10 of 195 charges, by up to 0.85 eV, though at none in a Mo or W dichalcogenide.", "definitions": "A defect counts as named while its guests stay near their sites and no other atom leaves its own by most of a bond. Other defects of the same atoms, such as swaps, weren't searched in full. Charge transition levels are thermodynamic, between the lowest shapes and spins found at each charge, and include the weakly screened energy of charging a sheet in vacuum. Of the band gaps, only the screened hybrid's and G₀W₀'s have that energy too, so a level just beyond another method's edge (a negative depth) can be inside a free sheet's gap. The screened hybrid's depths can be a few tenths of an eV too large, as its gap is mostly wider than G₀W₀'s and lacks spin–orbit coupling. A substrate or a dielectric would narrow the gap, and make donors and acceptors shallower. A carrier spreads over the cell if its mean weight on the outer half of the atoms is over 60% of that on all. A charge that is only such a carrier isn't counted, and a method that doesn't hold a charge has no value for its levels. A defect that is positive at mid-gap acts as a donor, and one that is negative as an acceptor, while a neutral one may still be a deep trap. There two charges are given where a level lies within 0.1 eV, and a neutral defect's spread carrier counts as given up. The screening length is 2π times the in-plane polarisability. One-electron levels are Kohn–Sham eigenvalues above that method's valence band, aligned by the far atoms with no charge correction. They're among the ten bands on either side of the last filled one, less those that spread over the cell. Without spin or spin–orbit coupling each holds two electrons. HSE06's solid reservoirs have r²SCAN+rVV10's cells, which are scaled to its own minimum unless they hold layers, chains or molecules. In a limit that is rich in one of the host's elements, the monolayer sets the other's, and no further compound is considered. A method in which the monolayer is unstable against its elements has no such limits. Heights count from the bent sheet, and nearest atoms are in Å from the defect's middle, with z along the normal. Moments are Hirshfeld's. A small v is a vacancy.", "notes": ["HSE06 suits metals poorly, so its formation energies that rest on metallic Pt are less sure, though the levels don't rest on that. In HSE06, r²SCAN+rVV10 and rev-vdW-DF2 that metal has a cohesion of about 4.9, 6.1 and 5.9 eV an atom.", "The functionals differ over magnetic metals, and HSE06 suits them least, so formation energies from metallic Mn are less sure, though the levels don't rest on that. In HSE06, r²SCAN+rVV10 and rev-vdW-DF2 that metal has 4.0, 2.8 and 0.5 μB, and a cohesion of 2.3, 3.3 and 4.0 eV an atom.", "In HSE06 and r²SCAN+rVV10 neutral Mn_ad is metastable, since the same atoms are lower as another defect, which is described at the end. No barrier between them was calculated, and no other neutral value is of that form.", "Mn_ad(+1) is counted, in r²SCAN+rVV10 and the runs that start from it, with another shape. There: One Mn lies 0.40 Å beyond the sheet's outer plane of atoms, in a hollow, with 4 Se at 2.36, 2.44, 2.57 and 2.91 Å and 3 Pt at 2.53, 2.76 and 3.02 Å. Of the host's atoms, these have drawn apart: Pt–Se from 2.51 to 3.59 Å. The sheet bends by 0.2 Å across the cell.", "Mn_ad(+1) has opposed moments in HSE06, which favours them, so it may be a broken-symmetry stand-in for the true spin state. Its largest moment is 4.6 μB there, and 4.1 in r²SCAN+rVV10.", "Mn_ad(-1) is counted, in r²SCAN+rVV10 and the runs that start from it, with a net spin of 4 μB and another shape. There: One Mn lies 0.18 Å beyond the sheet's outer plane of atoms, in line with a site of Se on the sheet's far side along the normal, with 4 Se at 2.47 (×2), 2.49 and 2.63 Å and 3 Pt at 2.65 and 2.67 (×2) Å. Of the host's atoms, these have drawn apart: Pt–Se from 2.51 to 3.42 Å and Pt–Se from 2.51 to 3.45 Å. The sheet bends by 0.3 Å across the cell.", "Mn_ad(-1) has another spin within 0.05 eV in HSE06, so its spin is undecided.", "In HSE06 the level to the charge -2 lies well inside the conduction band, and isn't listed.", "In HSE06 the charge -1 is stable over less than 0.15 eV, which is within the method's error."], "host_values": {"lattice_constants_Å": {"HSE06": [3.692], "r²SCAN+rVV10": [3.684], "rev-vdW-DF2": [3.719]}, "bonds_in_HSE06_Å": {"Pt–Se": [2.5]}, "band_gap_eV": {"HSE06": 1.98, "screened hybrid": 2.47, "r²SCAN+rVV10": 1.57, "rev-vdW-DF2": 1.3, "r²SCAN+rVV10 with spin–orbit coupling": 1.4, "G₀W₀ from r²SCAN, on HSE06's structure": 2.35}, "valence_band_from_the_vacuum_eV": {"HSE06": -6.13, "screened hybrid": -6.44, "r²SCAN+rVV10": -5.95, "rev-vdW-DF2": -5.86, "r²SCAN+rVV10 with spin–orbit coupling": -5.75}, "static_screening_length_in_r²SCAN+rVV10_Å": 45.9, "formation_energy_eV_per_formula_unit": {"HSE06": -1.55, "r²SCAN+rVV10": -1.06, "rev-vdW-DF2": -0.88}}, "formation_energy_when_neutral_eV": {"caution": "Some of these results are doubtful; see the notes after them.", "from α-Mn": {"HSE06": 0.72, "r²SCAN+rVV10": 1.19, "rev-vdW-DF2": 1.99}, "notes_on_the_results": {"caution": ["At the charge 0 the same atoms were 0.4 eV lower as another defect, in HSE06, which isn't counted."]}}, "energy_released_as_the_free_neutral_atom_joins_the_sheet_eV": {"HSE06": 1.53, "r²SCAN+rVV10": 2.15, "rev-vdW-DF2": 2.02}, "charge_with_the_Fermi_level_at_mid_gap": {"HSE06": "0", "screened hybrid": "0", "r²SCAN+rVV10": "0", "rev-vdW-DF2": "+1 or 0"}, "charges_stable_within_the_gap": {"HSE06": [1, 0, -1], "screened hybrid": [2, 1, 0, -1]}, "charge_transition_levels": [{"transition": "(+2/+1)", "caution": "Some of these results are doubtful; see the notes after them.", "from_the_vacuum_eV": {"HSE06": -6.18, "screened hybrid": -6.28, "r²SCAN+rVV10": -6.27, "rev-vdW-DF2": -6.43, "r²SCAN+rVV10 with spin–orbit coupling": -6.26}, "above_the_valence_band_eV": {"HSE06": -0.05, "screened hybrid": 0.17, "r²SCAN+rVV10": -0.32, "rev-vdW-DF2": -0.57, "r²SCAN+rVV10 with spin–orbit coupling": -0.51}, "below_the_conduction_band_eV": {"HSE06": 2.03, "screened hybrid": 2.31, "r²SCAN+rVV10": 1.9, "rev-vdW-DF2": 1.87, "r²SCAN+rVV10 with spin–orbit coupling": 1.91}, "notes_on_the_results": {"caution": ["At the charge +1, r²SCAN+rVV10 has another shape or spin than HSE06, and rev-vdW-DF2 starts from that."]}}, {"transition": "(+1/0)", "caution": "Some of these results are doubtful; see the notes after them.", "from_the_vacuum_eV": {"HSE06": -5.37, "screened hybrid": -5.36, "r²SCAN+rVV10": -5.33, "rev-vdW-DF2": -5.27, "r²SCAN+rVV10 with spin–orbit coupling": -5.33}, "above_the_valence_band_eV": {"HSE06": 0.76, "screened hybrid": 1.08, "r²SCAN+rVV10": 0.62, "rev-vdW-DF2": 0.59, "r²SCAN+rVV10 with spin–orbit coupling": 0.42}, "below_the_conduction_band_eV": {"HSE06": 1.22, "screened hybrid": 1.39, "r²SCAN+rVV10": 0.95, "rev-vdW-DF2": 0.71, "r²SCAN+rVV10 with spin–orbit coupling": 0.97}, "notes_on_the_results": {"caution": ["At the charge +1, r²SCAN+rVV10 has another shape or spin than HSE06, and rev-vdW-DF2 starts from that. At the charge 0 the same atoms were 0.4 eV lower as another defect, in HSE06, which isn't counted."]}}, {"transition": "(0/-1)", "caution": "Some of these results are doubtful; see the notes after them.", "from_the_vacuum_eV": {"HSE06": -4.3, "screened hybrid": -4.38, "r²SCAN+rVV10": -4.35, "rev-vdW-DF2": -4.59, "r²SCAN+rVV10 with spin–orbit coupling": -4.33}, "above_the_valence_band_eV": {"HSE06": 1.83, "screened hybrid": 2.06, "r²SCAN+rVV10": 1.6, "rev-vdW-DF2": 1.27, "r²SCAN+rVV10 with spin–orbit coupling": 1.42}, "below_the_conduction_band_eV": {"HSE06": 0.14, "screened hybrid": 0.41, "r²SCAN+rVV10": -0.03, "rev-vdW-DF2": 0.04, "r²SCAN+rVV10 with spin–orbit coupling": -0.02}, "notes_on_the_results": {"caution": ["The defect overlaps its images, so this value depends on the cell's size. In r²SCAN+rVV10 it moves by +0.13 eV from Γ to the zone's boundary. At the charge -1, r²SCAN+rVV10 has another shape or spin than HSE06, and rev-vdW-DF2 starts from that. At the charge 0 the same atoms were 0.4 eV lower as another defect, in HSE06, which isn't counted."]}}], "agreement_of_the_methods": "HSE06, r²SCAN+rVV10 and rev-vdW-DF2 agree on the sign of the formation energy from the elements, and span 1.27 eV, or 64% of the largest. HSE06, screened hybrid, r²SCAN+rVV10 and rev-vdW-DF2 agree on its charge at mid-gap, though a level lies close to there. From the vacuum, the 4 functionals' (+2/+1) levels span 0.25 eV, or 13% of HSE06's gap. From the vacuum, the 4 functionals' (+1/0) levels span 0.10 eV, or 5% of HSE06's gap. From the vacuum, the 4 functionals' (0/-1) levels span 0.29 eV, or 15% of HSE06's gap.", "states": [{"charge": 2, "method": "HSE06", "net_spin_μB": 5, "structure": "One Mn lies 1.44 Å beyond the sheet's outer plane of atoms, in line with a site of Pt along the normal, with 3 Se at 2.55 Å and 1 Pt at 2.78 Å.", "largest_moments_μB": ["Mn 4.69"], "Bader_charges_e": ["Mn +1.19"], "one_electron_levels_in_the_gap_eV": {"HSE06": ["1.31: up, empty, 46% on Se, 28% on Pt, 27% on Mn", "1.82 (×2): up, empty, 61% on Se, 36% on Pt", "1.89 (×2): up, empty, 61% on Se, 38% on Pt", "1.63: down, empty, 54% on Se, 36% on Pt, 10% on Mn", "1.68 (×2): down, empty, 52% on Se, 32% on Pt, 16% on Mn", "1.79 (×2): down, empty, 57% on Se, 33% on Pt, 10% on Mn"], "r²SCAN+rVV10 with spin–orbit coupling": ["0.78: empty", "0.95 (×2): empty", "1.06 (×3): empty", "1.13: empty", "1.16: empty", "1.24 (×2): empty", "1.38: empty"]}, "charge_correction_eV": 3.3, "nearest_atoms": ["Mn 0.00 0.00 2.80", "Se 0.00 2.14 1.41", "Se 1.85 -1.07 1.41", "Se -1.85 -1.07 1.41", "Pt 0.00 0.00 0.02"], "next_states_found": [{"higher_by_eV": {"HSE06": 0.1}, "net_spin_μB": 5, "structure": "One Mn lies 1.38 Å beyond the sheet's outer plane of atoms, in line with a site of Se on the sheet's far side along the normal, with 3 Se at 2.51 Å."}]}, {"charge": 1, "method": "HSE06", "net_spin_μB": 4, "structure": "One Mn lies 1.09 Å beyond the sheet's outer plane of atoms, with 3 Se at 2.44 and 2.60 (×2) Å and 1 Pt at 2.59 Å. Of the host's atoms, these have drawn apart: Pt–Se from 2.50 to 3.46 Å.", "largest_moments_μB": ["Mn 4.58", "Se -0.37", "Pt -0.22"], "Bader_charges_e": ["Mn +1.12"], "one_electron_levels_in_the_gap_eV": {"HSE06": ["1.46: up, empty, 59% on Se, 38% on Pt", "1.68: up, empty, 50% on Se, 34% on Pt, 16% on Mn", "0.14: down, filled, 71% on Se, 26% on Pt", "1.78: down, empty, 54% on Se, 36% on Pt, 10% on Mn", "1.92: down, empty, 57% on Se, 35% on Pt, 8% on Mn"], "r²SCAN+rVV10 with spin–orbit coupling": ["0.07: filled", "0.86: empty", "1.03: empty", "1.13 (×2): empty", "1.32 (×2): empty", "1.36 (×2): empty"]}, "charge_correction_eV": 0.85, "nearest_atoms": ["Mn 0.00 0.00 2.43", "Se 2.06 -1.19 1.88", "Pt -0.40 0.23 -0.12", "Se -0.35 2.32 1.31", "Se -2.18 -0.85 1.31"], "next_states_found": [{"higher_by_eV": {"HSE06": 0.1}, "net_spin_μB": 4, "structure": "One Mn lies 0.56 Å beyond the sheet's outer plane of atoms, in a hollow, with 4 Se at 2.38, 2.46, 2.61 and 3.04 Å and 3 Pt at 2.61, 2.86 and 3.14 Å. Of the host's atoms, these have drawn apart: Pt–Se from 2.50 to 3.60 Å. The sheet bends by 0.2 Å across the cell. Its moments are opposed (a broken-symmetry state), so this isn't a true gap between multiplets."}, {"higher_by_eV": {"HSE06": 0.12}, "net_spin_μB": 6, "structure": "One Mn lies 1.12 Å beyond the sheet's outer plane of atoms, in line with a site of Pt along the normal, with 3 Se at 2.47 and 2.57 (×2) Å and 1 Pt at 2.66 Å. Of the host's atoms, these have drawn apart: Pt–Se from 2.50 to 3.39 Å."}]}, {"charge": 0, "method": "HSE06", "net_spin_μB": 5, "structure": "One Mn lies 0.93 Å beyond the sheet's outer plane of atoms, with 3 Se at 2.43 and 2.61 (×2) Å and 1 Pt at 2.50 Å. Of the host's atoms, these have drawn apart: Pt–Se from 2.50 to 3.64 Å. The sheet bends by 0.2 Å across the cell.", "largest_moments_μB": ["Mn 4.58", "Pt 0.13"], "Bader_charges_e": ["Mn +1.09"], "one_electron_levels_in_the_gap_eV": {"HSE06": ["0.78: up, filled, 66% on Se, 31% on Pt", "1.77: up, empty, 52% on Se, 35% on Pt, 12% on Mn", "0.63: down, filled, 66% on Se, 28% on Pt, 6% on Mn", "1.88: down, empty, 56% on Se, 37% on Pt, 7% on Mn"], "r²SCAN+rVV10 with spin–orbit coupling": ["0.47: filled", "0.74: filled", "1.21: empty", "1.27: empty", "1.35: empty"]}, "nearest_atoms": ["Mn 0.00 0.00 2.25", "Se 2.09 -1.21 1.92", "Pt -0.48 0.28 -0.20", "Se -0.45 2.36 1.24", "Se -2.27 -0.79 1.24"], "next_states_found": [{"higher_by_eV": {"HSE06": 0.15}, "net_spin_μB": 5, "structure": "One Se lies 0.57 Å outwards and 0.92 Å sideways from a site of Se, with 1 Mn at 2.39 Å and 2 Pt at 2.52 and 2.58 Å. From it, that site's other neighbours are 1 Pt at 3.76 Å. One Mn lies 0.49 Å beyond the sheet's outer plane of atoms, in a hollow, with 4 Se at 2.39, 2.48, 2.71 and 3.00 Å and 3 Pt at 2.53, 2.86 and 3.20 Å. The sheet bends by 0.2 Å across the cell."}, {"higher_by_eV": {"HSE06": 0.29}, "net_spin_μB": 3, "structure": "One Mn lies 0.33 Å beyond the sheet's outer plane of atoms, in line with a site of Se on the sheet's far side along the normal, with 4 Se at 2.49 (×3) and 2.73 Å and 3 Pt at 2.72 and 2.74 (×2) Å. Of the host's atoms, these have drawn apart: Pt–Se from 2.50 to 3.40 Å (×2). The sheet bends by 0.2 Å across the cell. Its moments are opposed (a broken-symmetry state), so this isn't a true gap between multiplets."}]}, {"charge": -1, "method": "HSE06", "net_spin_μB": 6, "structure": "One Se lies 0.56 Å outwards and 0.90 Å sideways from a site of Se, with 1 Mn at 2.40 Å and 2 Pt at 2.50 and 2.57 Å. From it, that site's other neighbours are 1 Pt at 3.71 Å. One Mn lies 0.64 Å beyond the sheet's outer plane of atoms, in a hollow, with 3 Se at 2.40 and 2.52 (×2) Å and 2 Pt at 2.57 and 2.94 Å. Of the host's atoms, these have drawn apart: Pt–Se from 2.50 to 2.96 Å. The sheet bends by 0.3 Å across the cell.", "largest_moments_μB": ["Mn 4.52", "Pt 0.36", "Se 0.32", "Pt 0.09", "Se 0.08", "Se 0.07", "Pt 0.06"], "Bader_charges_e": ["Se -0.43", "Mn +1.07"], "one_electron_levels_in_the_gap_eV": {"HSE06": ["0.86: up, filled, 66% on Se, 30% on Pt, 5% on Mn", "0.62: down, filled, 69% on Se, 26% on Pt, 6% on Mn"], "r²SCAN+rVV10 with spin–orbit coupling": ["0.09: filled", "0.20: filled", "0.48: filled", "0.59: filled", "0.91: filled", "1.18: empty", "1.33: empty"]}, "charge_correction_eV": 0.69, "nearest_atoms": ["Se 1.20 0.06 2.09", "Mn -1.20 -0.06 2.16", "Pt 0.46 -1.76 0.43", "Pt 2.30 1.43 0.31", "Se -3.56 0.49 1.47", "Se -1.53 -2.55 1.83", "Pt -1.63 1.53 0.19", "Se -1.37 -0.65 -0.90", "Se 0.36 2.39 -0.94", "Se 4.24 0.38 1.47", "Se 2.21 -0.71 -0.99", "Se 2.35 -2.93 1.54", "Pt -3.33 -1.70 0.24", "Se 2.23 3.63 1.49", "Se -1.61 3.67 1.39"], "next_states_found": [{"higher_by_eV": {"HSE06": 0.03}, "net_spin_μB": 4, "structure": "One Se lies 0.57 Å outwards and 0.91 Å sideways from a site of Se, with 1 Mn at 2.40 Å and 2 Pt at 2.50 and 2.57 Å. From it, that site's other neighbours are 1 Pt at 3.73 Å. One Mn lies 0.65 Å beyond the sheet's outer plane of atoms, in a hollow, with 3 Se at 2.40 and 2.54 (×2) Å and 2 Pt at 2.56 and 2.96 Å. Of the host's atoms, these have drawn apart: Pt–Se from 2.50 to 3.01 Å. The sheet bends by 0.3 Å across the cell. Its moments are opposed (a broken-symmetry state), so this isn't a true gap between multiplets."}, {"higher_by_eV": {"HSE06": 0.11}, "net_spin_μB": 4, "structure": "One Mn lies 0.28 Å beyond the sheet's outer plane of atoms, in line with a site of Se on the sheet's far side along the normal, with 4 Se at 2.50, 2.52, 2.54 and 2.71 Å and 3 Pt at 2.64, 2.72 and 2.82 Å. Of the host's atoms, these have drawn apart: Pt–Se from 2.50 to 3.33 Å and Pt–Se from 2.50 to 3.56 Å. The sheet bends by 0.3 Å across the cell. Its moments are opposed (a broken-symmetry state), so this isn't a true gap between multiplets."}]}], "lowest_neutral_shapes_of_the_search": [{"method": "r²SCAN+rVV10, roughly, in the small cell", "above_the_lowest_eV": 0.0, "net_spin_μB": 5, "structure": "One Mn lies 0.88 Å beyond the sheet's outer plane of atoms, in a hollow, with 3 Se at 2.39 and 2.55 (×2) Å and 1 Pt at 2.49 Å. Of the host's atoms, these have drawn apart: Pt–Se from 2.51 to 3.63 Å."}, {"method": "r²SCAN+rVV10, roughly, in the small cell", "above_the_lowest_eV": 0.1, "net_spin_μB": 5, "structure": "One Mn lies 0.33 Å beyond the sheet's outer plane of atoms, in a hollow, with 4 Se at 2.36, 2.43, 2.60 and 2.86 Å and 3 Pt at 2.52, 2.74 and 3.01 Å. Of the host's atoms, these have drawn apart: Pt–Se from 2.51 to 3.68 Å."}, {"method": "r²SCAN+rVV10, roughly, in the small cell", "above_the_lowest_eV": 0.24, "net_spin_μB": 3, "structure": "One Mn lies 0.14 Å beyond the sheet's outer plane of atoms, in line with a site of Se on the sheet's far side along the normal, with 4 Se at 2.44 (×3) and 2.66 Å and 3 Pt at 2.67 Å. Of the host's atoms, these have drawn apart: Pt–Se from 2.51 to 3.31 Å (×2)."}, {"method": "r²SCAN+rVV10, roughly, in the small cell", "above_the_lowest_eV": 0.47, "net_spin_μB": 5, "structure": "One Mn lies 1.31 Å beyond the sheet's outer plane of atoms, in line with a site of Se on the sheet's far side along the normal, with 3 Se at 2.47 and 2.50 (×2) Å."}], "the_same_neutral_atoms_as_another_defect": {"lower_by_eV": {"HSE06": 0.43, "r²SCAN+rVV10": 0.56}, "method": "HSE06", "net_spin_μB": 5, "structure": "One Pt lies 1.43 Å along the normal and 0.30 Å sideways from a site of Pt, with 3 Se at 2.37 (×2) and 2.40 Å and 1 Mn at 2.61 Å. From it, that site's other neighbours are 3 Se at 3.62 and 4.00 (×2) Å. One Mn lies 1.16 Å along the normal from a site of Pt, with 3 Se at 2.52 Å and 1 Pt at 2.61 Å."}, "run_times": ["r²SCAN+rVV10 single point in our DFT code (36 atoms): 16 s on 4 vCPUs (AMD EPYC).", "r²SCAN+rVV10 rough relaxations of the search, up to eight in turn, in our DFT code, 22 runs (37 atoms): 97 to 3,388 s each on 4 vCPUs (AMD EPYC 9755).", "relaxations with a learned potential, and not DFT (37 atoms): 8 s on one shared H100.", "r²SCAN+rVV10 single point in our DFT code, 7 runs (75 to 76 atoms): 33 to 202 s each on 16 vCPUs (AMD EPYC, AMD EPYC 9755).", "r²SCAN+rVV10 relaxation in our DFT code, 18 runs (76 atoms): 220 to 564 s each on 16 vCPUs (AMD EPYC 9755, Intel Xeon 6975P-C).", "HSE06 single point in our DFT code (75 atoms): 15 s on one H200.", "HSE06 relaxation in our DFT code, 25 runs (76 atoms): 14 to 24 s each on one H100.", "r²SCAN+rVV10 search for a lower electronic state in our DFT code, 9 runs (76 atoms): 414 to 496 s each on 16 vCPUs (AMD EPYC 9755).", "HSE06 search for a lower electronic state in our DFT code, 9 runs (76 atoms): 29 to 42 s each on one H100.", "screened hybrid single point in our DFT code (75 atoms): 23 s on one H200.", "screened hybrid single point with a search for a lower electronic state in our DFT code, 5 runs (76 atoms): 78 to 90 s each on one H100.", "rev-vdW-DF2 single point in our DFT code (75 atoms): 21 s on 16 vCPUs (AMD EPYC).", "rev-vdW-DF2 relaxation with a search for a lower electronic state in our DFT code, 5 runs (76 atoms): 203 to 268 s each on 16 vCPUs (AMD EPYC 9755).", "r²SCAN+rVV10 spin–orbit single point in our DFT code (75 atoms): 12 s on one H100.", "r²SCAN+rVV10 spin–orbit single point with a search for a lower electronic state in our DFT code, 5 runs (76 atoms): 32 to 50 s each on one H100."]}